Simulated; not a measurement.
{"formula": "RbLaSe2", "space_group": "R-3m", "property": "refractive index and optical absorption", "method": {"name": "r²SCAN+rVV10 by independent particles, moved to HSE06's gap, without excitons, local fields, phonons or spin–orbit coupling", "program": "dft", "known_error": "In our tests on 54 crystals with direct gaps over 1.2 eV, it missed the refractive index measured below the gap by 3% on average, while Abbe numbers were about a quarter too high, and absorption near the edge was often only half the measured."}, "notes": ["r²SCAN+rVV10 misplaces the f levels of La, so the transitions from or to them are unreliable.", "The onsets share the error of HSE06's gap. In our tests on 150 semiconductors to which it gave 1 to 4 eV, HSE06 missed the measured gap by 0.3 eV on average, and was up to about 1 eV too narrow in ionic ones.", "Coordinates of k are in the reciprocal axes of the conventional cell.", "The remaining notes are on the crystal's structure and ground state.", "The gap in r²SCAN+rVV10 is typically 20 to 30% too narrow, by our tests."], "caution": "Some of these results are doubtful; see the notes after them.", "structure": {"cell": {"a": 4.44, "c": 23.639}, "sites": [["Rb", "3a", 0, 0, 0], ["La", "3b", 0, 0, 0.5], ["Se", "6c", 0, 0, 0.235]], "relaxed_in": "r²SCAN+rVV10", "starting_structure": "a measured one from the Crystallography Open Database"}, "values": {"refractive_index_at_long_wavelengths": 2.22, "electronic_permittivity": 4.93, "refractive_index_at_589_nm": 2.36, "refractive_index_at_589_nm_by_polarisation": {"across c": 2.41, "along c": 2.25}, "birefringence_at_long_wavelengths": 0.117, "birefringence_at_589_nm": 0.155, "abbe_number": 11, "onset_of_direct_absorption_at_1_per_μm_eV": 3.38, "onset_above_band_gap_eV": 0.38, "onset_of_direct_absorption_at_10_per_μm_eV": 3.48, "direct_absorption_at_589_nm_per_μm": 0, "efficiency_of_an_ideal_solar_cell_0.5_μm_thick_by_direct_absorption_percent": 1.5}, "ground_state": {"method": "r²SCAN+rVV10", "program": "dft", "energy_above_hull_meV_per_atom": 0, "magnetic_order": "none"}, "notes_on_the_results": {"notes": ["Every transition is moved up by 0.49 eV, which makes the least direct gap 3.38 eV, as in HSE06. The band gap in HSE06 is 3.00 eV, and without phonons nothing is absorbed between the two.", "The transition across r²SCAN+rVV10's least direct gap, at the zone-boundary point k = (0, 0.5, 1), is allowed: its Kane energy 2|p|²/m is 1.52 eV, as a mean over polarisations (2.3 across c and 0.00 along c). Another strong transition lies only 0.05 eV higher, and isn't counted.", "The polarisations' onsets lie close together: their spread, from where one reaches 1 per μm to where all do, is 0.03 eV.", "Up to 10 eV, the mean ε₂, smoothed, has 5 peaks, of which the lowest in energy and the most prominent are 5.6 at 4.0 eV, 6.7 at 4.7 eV, 5.0 at 5.3 eV and 7.6 at 6.8 eV.", "Sunlight (AM1.5G) offers 1.9 mA/cm² above the band gap of 3.00 eV, of which a film 500 nm thick on a mirror, with no reflection at its front, absorbs 0.6 by direct transitions. With only the radiative loss of a perfect absorber with that gap, a film's efficiency would be 1.5%. With so indirect a gap a real film also absorbs with a phonon's help, as silicon does, and could be far more efficient.", "Spin–orbit coupling, which is left out, narrows the least direct gap by 0.15 eV, and may move the onsets by as much."]}, "run_times": {"this_property": ["HSE06 single point with band energies (4 atoms, 75 k-points, bands at 3 k-points): 11 s on 16 vCPUs (AMD EPYC).", "r²SCAN+rVV10 single point with independent-particle optics, 2 runs (4 atoms, 196 k-points): 14 s (1 k-point for the optics, 23 empty bands) and 3.4 min (36 empty bands) on 4 vCPUs (AMD EPYC).", "Together these used 17 vCPU-minutes."]}}